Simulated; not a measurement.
{"formula": "RbLi2Sb", "space_group": "Pmmn", "property": "relaxed structure and formation energy", "method": {"name": "r²SCAN+rVV10", "program": "dft"}, "notes": ["A learned potential took the relaxation's first steps, and DFT finished it. No distortion of lower symmetry was looked for, except any that an order of spins or orbitals brings, so the crystal may be unstable against one.", "The values with spin–orbit coupling rest on a further run, with no atom moved. All the others leave it out.", "The hull is built from a list of measured and predicted phases of these elements, in the same method. Most of those were relaxed by a learned potential and then loosely by DFT, which in a few left the potential's cell as it was.", "The formation energy is relative to bcc Rb, bcc Li and rhombohedral Sb.", "The gap in r²SCAN+rVV10 is typically 20 to 30% too narrow, by our tests."], "structure": {"origin_choice": 2, "cell": {"a": 4.773, "b": 7.313, "c": 6.666}, "sites": [["Rb", "2a", 0.25, 0.25, 0.1074], ["Li", "4e", 0.25, 0.0587, 0.5922], ["Sb", "2b", 0.25, 0.75, 0.3447]], "relaxed_in": "r²SCAN+rVV10", "before_relaxation": {"source": "a calculated one, made by putting other elements into a structure from the Materials Project or the Crystallography Open Database and relaxing it with the learned potential PET-OMat", "space_group": "Pmmn", "origin_choice": 2, "cell": {"a": 4.809, "b": 7.321, "c": 6.841}, "sites": [["Rb", "2a", 0.25, 0.25, 0.1029], ["Li", "4e", 0.25, 0.0587, 0.5875], ["Sb", "2b", 0.25, 0.75, 0.3423]]}}, "values": {"formation_energy_eV_per_atom": -0.685, "energy_above_hull_meV_per_atom": 0, "cohesive_energy_eV_per_atom": 2.4, "band_gap_eV": 1.22, "gap_is_direct": true, "least_direct_gap_eV": 1.22, "density_g_per_cm3": 3.16, "volume_Å3_per_atom": 29.08, "magnetic_order": "none", "formation_energy_with_spin_orbit_eV_per_atom": -0.684, "band_gap_with_spin_orbit_eV": 1.17, "least_direct_gap_with_spin_orbit_eV": 1.17, "dimensions_of_bonding": 3, "is_polar": false, "nearest_neighbours_Å": {"Li–Sb": 2.8, "Rb–Li": 3.52}, "neighbours": {"Rb": "8 Li (2 at 3.52, 2 at 3.71 and 4 at 3.85 Å) and 4 Sb (2 at 3.84 and 2 at 3.98 Å) [2 more Sb at 4.36 Å]", "Li": "3 Sb at 2.80 Å, 3 Li (1 at 2.80 and 2 at 2.82 Å) and 4 Rb (1 at 3.52, 1 at 3.71 and 2 at 3.85 Å)", "Sb": "6 Li at 2.80 Å and 4 Rb (2 at 3.84 and 2 at 3.98 Å) [2 more Rb at 4.36 Å]"}, "lowest_mixture_of_other_formulas": [{"formula": "Li3Sb", "space_group": "P6_3/mmc", "share_of_atoms": 0.5, "formation_energy_eV_per_atom": -0.729, "structure_is_from": "the Materials Project"}, {"formula": "Rb2LiSb", "space_group": "Cmcm", "share_of_atoms": 0.5, "formation_energy_eV_per_atom": -0.599, "structure_is_from": "Alexandria"}], "energy_above_that_mixture_meV_per_atom": -21}, "notes_on_the_results": {"notes": ["Learned potentials relaxed some other structures of this formula and put them higher, and DFT didn't calculate them. The nearest is in space group Fm-3m, and is estimated to lie about 145 meV per atom higher.", "The relaxed crystal is itself among the listed phases, one from OQMD.", "No moments survive from a start with parallel spins.", "The band gap is direct, at Γ."], "on_the_method": {"known_error": "On compounds with a large volume per atom in our tests, it missed measured formation enthalpies by 0.06 eV per atom and volumes by 1.7% on average. Its competing phases and elements may have used any of our builds. Put on one zero, their energies agreed within 0.13 meV per atom in nine of ten, but about one magnetic run in fifty ended in another state."}}, "run_times": {"relaxation_and_ground_state": ["The learned potential PET-MAD, first guess at the structure, which DFT may not use (8 atoms): 27 s on 4 vCPUs (AMD EPYC).", "r²SCAN+rVV10 single point, 3 runs (8 atoms): from 5 s (54 k-points, spin-polarised) to 7 s (180 k-points) on 4 vCPUs (AMD EPYC), summing to 17 s.", "r²SCAN+rVV10 relaxation (8 atoms, 54 k-points, 6 steps): 8 s on 4 vCPUs (AMD EPYC).", "r²SCAN+rVV10 single point with band energies, 2 runs (8 atoms, 48 k-points): 5 s (bands at 4 k-points) and 7 s (bands at 72 k-points) on 4 vCPUs (AMD EPYC).", "r²SCAN+rVV10+SOC single point with band energies (8 atoms, 24 k-points, bands at 12 k-points): 6 s on 16 vCPUs (AMD EPYC).", "Together these used 5.9 vCPU-minutes."]}}